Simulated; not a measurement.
{"formula": "Al4SbAs3", "space_group": "P-43m", "property": "spin–orbit splittings at the band edges", "method": {"name": "r²SCAN with spin–orbit coupling", "program": "dft", "known_error": "In our tests on 11 semiconductors with no atom heavier than tellurium, r²SCAN's split-off energies were typically 5% under the measured ones (in Carrier and Wei, arXiv:cond-mat/0403409), while its gaps are usually too narrow, and its spin splittings have had only one test against measurement (Sakano et al., arXiv:1205.3005)."}, "notes": ["The bands, and so the gap, were made self-consistent with spin–orbit coupling, with no atom moved.", "The remaining notes are on the crystal's structure and ground state.", "Without spin–orbit coupling, a narrow gap in r²SCAN+rVV10 of a compound of Sb, Te, Hg or Tl can be too wide as well as too narrow.", "With spin–orbit coupling a gap in r²SCAN+rVV10 is usually too narrow, so it needn't be nearer the real one than the gap without."], "structure": {"cell": {"a": 5.79}, "sites": [["Al", "4e", 0.2591, 0.2591, 0.2591], ["Sb", "1a", 0, 0, 0], ["As", "3c", 0, 0.5, 0.5]], "relaxed_in": "r²SCAN+rVV10", "starting_structure": "an ordered model of a disordered alloy, made by putting other elements into a structure from the Materials Project or the Crystallography Open Database and relaxing it with the learned potential PET-OMat"}, "values": {"r²SCAN_gap_without_the_coupling_eV": 1.1, "r²SCAN_gap_with_the_coupling_eV": 0.96, "valence_top_at": "Γ", "conduction_bottom_at": "Γ", "valence_split_off_energy_eV": 0.42, "valence_spin_splitting_meV": 0, "conduction_spin_splitting_meV": 0, "conduction_spin_splitting_coefficient_α_eV_Å": "under 0.05"}, "ground_state": {"method": "r²SCAN+rVV10", "program": "dft", "energy_above_hull_meV_per_atom": 30, "magnetic_order": "none"}, "notes_on_the_results": {"notes": ["Without the coupling, the valence edge at Γ is a threefold level. With it, the edge there is fourfold, counting spins, and a twofold level lies 419 meV lower, which is the split-off energy.", "Without the coupling, the conduction edge isn't a threefold level that lies clear of the other bands, so it gets no split-off energy.", "Spins at the valence edge: the band's two branches lie within 1 meV of each other. At Γ the level is fourfold, or nearly, so no one linear coefficient describes it.", "Spins at the conduction edge: the band's two branches lie within 1 meV of each other. Near Γ they have no splitting that is linear in k, or one with a coefficient under 0.05 eV Å."]}, "run_times": {"this_property": ["r²SCAN single point, 2 runs (8 atoms): 7 s (54 k-points) and 8 s (256 k-points) on 4 vCPUs (AMD EPYC).", "r²SCAN single point with band energies, 2 runs (8 atoms, 54 k-points): 5 s (bands at 2 k-points) and 8 s (bands at 19 k-points) on 4 vCPUs (AMD EPYC).", "r²SCAN+SOC single point with band energies (8 atoms, 54 k-points, with a search for the band edges over many further k-points): 13 s on 16 vCPUs (AMD EPYC).", "Together these used 5.3 vCPU-minutes."]}}